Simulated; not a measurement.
{"formula": "MgZn3Se4", "space_group": "I-42m", "property": "point defect", "of": {"defect": "N on Se's site"}, "method": {"name": "r²SCAN supercell at one k-point, searched from several starting structures in PBEsol, corrected for its size, and set against HSE06's band edges", "program": "VASP 6.6.1, with our DFT code for the band edges and the permittivity, and pydefect 0.10.1 for the correction", "known_error": "Twenty-four acceptors' levels were 0.26 eV from measured ones on average, and mostly too deep, and localised holes were up to 0.8 eV too deep; formation energies were 0.5 eV off for Schottky and Frenkel pairs, nearly all in halides, and a like calculation of neutral oxygen vacancies was 0.8 eV off."}, "notes": ["Charges from +1 to −1 were calculated, in a supercell of 48 atoms whose images lie 10.7 Å apart. There, at one mean-value k-point, away from Γ, VASP relaxed eight defect structures with PBEsol, and then, with r²SCAN, the best at each charge that the defect held. A relaxation stops, often at its first step in the second functional, once it is predicted to gain under 4 meV more in the first or 8 meV in the second, and that gain is counted. One that runs out of steps may have up to 50 meV left. The size correction (after Kumagai and Oba) uses a static permittivity of 8.7.", "N₂ is taken as no richer than at 1000 K and 1 bar, and all else is at 0 K.", "The remaining notes are on the crystal's structure and ground state.", "The gap in r²SCAN is typically 20 to 30% too narrow, by our tests."], "caution": "Some of these results are doubtful; see the notes after them.", "values": {"host_band_gap_eV": 2.68, "stable_charges": [0, -1], "further_charges_may_be_stable": true, "transition_levels": [{"charges": "0/-1", "above_valence_band_eV": 0.2, "below_conduction_band_eV": 2.48}], "formation_energy_with_fermi_level_at_valence_band_top_eV": {"+1": 3.45, "0": 2.9, "-1": 3.1}, "formation_energy_with_fermi_level_in_mid_gap_eV": 1.76, "growth_for_these_energies": {"favours_the_defect": "most", "chemical_potentials_from_elements_at_0_K_eV": {"N": -1.03, "Se": -1.7}, "in_equilibrium_with": ["the phases into which the crystal would decompose, in its place", "N₂ gas at 1000 K and 1 bar", "elemental Zn", "solid MgSe from the Materials Project"]}, "unpaired_electrons": {"0": 1, "-1": 0}}, "structure": {"cell": {"a": 5.739, "c": 11.464}, "sites": [["Mg", "2a", 0, 0, 0], ["Zn", "2b", 0, 0, 0.5], ["Zn", "4d", 0, 0.5, 0.25], ["Se", "8i", 0.2422, 0.2422, 0.3718]], "relaxed_in": "r²SCAN", "starting_structure": "a calculated one from the Alexandria database"}, "ground_state": {"method": "r²SCAN", "program": "our DFT code", "energy_above_hull_meV_per_atom": 11, "magnetic_order": "none"}, "notes_on_the_results": {"notes": ["Aligned by the mean electrostatic potential, HSE06's valence-band top lies 0.34 eV below r²SCAN's, and its conduction-band bottom 0.16 eV above r²SCAN's, whose gap is 2.18 eV with the supercell's settings. Unless it is said below, a deep level stays put while those edges move, so its depth changes by that edge's shift.", "At the level (0/−1) the hole is localised on a single N (one with 1 Mg and 3 Zn neighbours), though it is at the point of spreading. Its energy is taken from the orbital that it empties, in the distorted cell with that orbital filled, since r²SCAN would spread it out, and moves with the valence-band top from r²SCAN to HSE06. In our tests holes that spread this far over their neighbours came out 0.2 to 0.3 eV too deep in a cell of the usual size. So this acceptor may really be shallow. It isn't known whether the defect can turn positive, since no starting structure put a second hole into the first one's distortion.", "At a charge of −1, it has 3 Zn at 1.96 Å and 1 Mg at 2.04 Å, where Se had 3 Zn at 2.46 Å and 1 Mg at 2.56 Å. At a charge of 0 the defect has the localised hole. 39% of its orbital is on one N, with 6% on one Se nearby. The N's 3 bonds to Zn, of 1.96 Å, lengthen by between 0.06 and 0.11 Å, and its bond to Mg, of 2.04 Å, lengthens by 0.20 Å.", "At a charge of +1 it or the atoms near it can rearrange, but the best such structure that was found misses being stable by 0.55 eV where it comes nearest: it has 3 Zn at 2.01 to 2.05 Å and 1 Se at 2.03 Å, where Se had 3 Zn at 2.46 Å and 1 Mg at 2.56 Å (of which 1 Mg is now 4.21 Å away), and lies 1.1 Å off the site, and one Se atom has moved 0.9 Å towards the defect's site.", "These energies put the crystal 11 meV per atom above its competing phases of other formulas, which is within the functional's error, so it is taken as level with them, which narrows the chemical potentials' range or fixes them.", "The following capture's numbers are only for information, and aren't settled, since the carrier is loosely trapped, and in GaN such a one's emission came out 0.8 eV too low. At a charge of 0 the defect can capture an electron from the conduction-band bottom, which frees 2.48 eV. The atoms then move, by 2.2 amu^½ Å in mass-weighted distance, and give 0.46 eV to phonons, so the emission peaks at 2.02 eV. Of that relaxation, 0.12 eV is the correction for the cell's size, mostly for the ions' polarisation beyond it. The motion and its forces are only those within the cell. By the forces that set off that motion, the phonons' mean energy is 35 meV, and so the Huang–Rhys factor is 13. That makes the band 0.30 eV wide at half its height in the cold, and 0.39 eV at 300 K. The two states' parabolas cross 2.2 eV up, which is the classical barrier to capture without light. Any error in HSE06's gap passes into these energies.", "Only the nearest neighbours are listed, so longer bonds may be left out. HSE06 often makes so wide a gap too narrow, by a few tenths of an eV or, in the widest, by over 2 eV, so levels may lie further from one edge or both than is given, and one just inside the true gap may be missed. The edges' error also passes into the formation energies of charged states, and of those with a shallow or localised carrier."]}, "run_times": {"this_property": ["Our DFT code, r²SCAN single point (8 atoms, 75 k-points): 8 s on 4 vCPUs (Intel Xeon 6975P-C).", "Our DFT code, HSE06 single point with band energies (8 atoms, 75 k-points, bands at 1 k-point): 45 s on 16 vCPUs (Intel Xeon).", "Our DFT code, r²SCAN single point with band energies (8 atoms, 5×5×5 k-mesh, bands at 4 k-points): 6 s on 4 vCPUs (Intel Xeon 6975P-C).", "Our DFT code, r²SCAN DFPT Γ-point phonons, permittivity and Born charges with their ground state (8 atoms, 75 k-points, further k-points of its own for the field's response): 2.3 min on 4 vCPUs (Intel Xeon Platinum 8488C).", "pydefect, finite-size charge corrections, 13 runs: 2 s each on 4 vCPUs (Intel Xeon), summing to 26 s.", "Its runs, timed or not, include those on the perfect crystal, and any on an element, but not those behind its hull of competing phases."]}}